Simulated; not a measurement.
{"formula": "Tl3AsSe3", "space_group": "R3m", "property": "relaxed structure and ground state", "method": {"name": "LDA", "program": "dft", "in_general": "The crystal is relaxed with density functional theory in a plane-wave PAW code, using LDA, the local density approximation, with spin. DFT starts from a learned potential's guess (PET-MAD or PET-OMat) where that lies near the starting structure, and from the starting structure too where the guess goes far. A few collinear magnetic orders are tried wherever a moment survives, and the relaxation keeps the starting symmetry unless such an order lowers it. All this is at 0 K, for perfectly ordered crystals, without zero-point energy, spin–orbit coupling, a Hubbard U or long-range dispersion forces.", "caveats": ["Spin–orbit coupling, which is left out, may narrow or close this gap. In our tests on 202 insulators with thallium, pooled over methods from PBE and r²SCAN to hybrids and G₀W₀, it took 0.15 eV off the gap in the median, and up to 1.0.", "Its PAW files were made for PBE, and in tests two programs' LDA formation energies typically differed by 0.01 eV per atom, and by 0.02 in oxides."]}, "structure": {"cell": {"a": 9.562, "c": 7.008}, "sites": [["Tl", "9b", 0.1259, 0.8741, 0], ["As", "3a", 0, 0, 0.5928], ["Se", "9b", 0.1292, 0.8708, 0.438]], "relaxed_in": "LDA", "starting_structure": "a calculated one from the Materials Project", "before_relaxation": {"space_group": "R3m", "cell": {"a": 10.11, "c": 7.133}, "sites": [["Tl", "9b", 0.1321, 0.8679, 0], ["As", "3a", 0, 0, 0.5914], ["Se", "9b", 0.1235, 0.8765, 0.4455]]}}, "values": {"volume_Å3_per_atom": 26.43, "density_g_per_cm3": 8.3, "formation_energy_eV_per_atom": -0.236, "band_gap_eV": 0.09, "least_direct_gap_eV": 0.09, "magnetic_order": "none"}, "notes_on_the_results": {"notes": ["Relaxed Tl₃AsSe₃: space group R3m, 7 atoms in the primitive cell, 26.43 Å³ per atom, 8.30 g/cm³", "Neighbours: Tl has 5 Se (1 at 3.07, 2 at 3.09 and 2 at 3.36 Å), 1 As at 3.53 Å and 2 Tl at 3.61 Å [1 more As at 3.89 Å]. As has 3 Se at 2.40 Å and 3 Tl at 3.53 Å. Se has 1 As at 2.40 Å and 5 Tl (1 at 3.07, 2 at 3.09 and 2 at 3.36 Å).", "Formation energy: −0.236 eV per atom, from hcp Tl (space group P6_3/mmc), grey As (space group R-3m) and trigonal Se (space group P3_121).", "Magnetism: no moments survive from a start with parallel spins.", "Band gap (LDA): 0.09 eV, direct, at the zone-boundary point k = (0, 1, 0.5). Spin–orbit coupling, which is left out, may narrow or close this gap. In our tests on 202 insulators with thallium, pooled over methods from PBE and r²SCAN to hybrids and G₀W₀, it took 0.15 eV off the gap in the median, and up to 1.0. Here k is in the reciprocal axes of the conventional cell."]}, "run_times": {"this_calculation": ["LDA single point, 4 runs (7 atoms): from 2 s (80 k-points, light settings) to 15 s (54 k-points, spin-polarised) on 4 vCPUs, summing to 25 s.", "LDA relaxation, 2 runs (7 atoms): 26 s (100 k-points, 8 steps) and 66 s (208 k-points, 7 steps) on 4 vCPUs.", "LDA single point with band energies, 3 runs (7 atoms, 180 k-points): from 6 s (bands at 3 k-points) to 27 s (bands at 105 k-points) on 4 vCPUs, summing to 41 s.", "Together these used 11 vCPU-minutes."]}}